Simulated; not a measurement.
{"step": "hfac* → CF3C(O)CC(CF3)O* + H*", "abbreviations": {"hfac": "hexafluoroacetylacetonate, C5HO2F6"}, "face": "Ir(100)", "about": "Part of a network of reactions for the thermal atomic layer deposition of Ir on itself. The slab was cut from the crystal at rev-vdW-DF2's lattice (a = 3.859 Å), and is 7.7 Å thick, with its lowest 60% of atoms held. In rev-vdW-DF2 its surface energy is 22% above that of the lowest face that was tried, (111). In rev-vdW-DF2's tests of this slab with Cl, CO and an adatom, a finer k-mesh than the energies' moved an energy of adsorption by up to 0.009 eV (0.5%), a wider cell (where the site was the same) by 0.02 eV (0.9%), and more held layers by 0.06 eV (3.3%), where the percentages are of those energies' mean size. This face is as it was cut. A real clean Ir(100) takes on a denser, nearly hexagonal top layer, which many adsorbates undo, and which wasn't calculated.", "method": "Plane-wave PAW DFT in our DFT code. rev-vdW-DF2 made the structures and vibrations, from starts that learned potentials proposed, and r²SCAN+rVV10, optB88-vdW and RPBE are single points on those structures. optB88-vdW is close kin to rev-vdW-DF2, so their agreement shows little, and RPBE has no dispersion, so it binds large fragments too weakly. A star marks what is adsorbed. Each fragment is alone in its cell on a clean face, where a film that grows is crowded and rough. Energies are electronic, with no zero-point energy unless they say so. The slab is Ir125, with its lowest 75 atoms held, in a cell of 1.86 nm² by 25 Å, with a dipole correction. Its k-mesh is 2×2 shifted for structures and 3×3 shifted for energies, which are extrapolated from a Gaussian smearing of 0.2 eV. Each energy had a search for lower electronic states. rev-vdW-DF2's also tested for a magnet, and the other methods have spin only where it found one. Wavenumbers are with the slab held still, so by the reduced mass the stretch of a bond to one of its atoms is too low, by up to about half where that atom is much the lighter. Reactants and products are each at their lowest found, and apart, from runs that aren't among those timed here. Atoms count as bonded within 1.22 times the sum of their covalent radii plus 0.1 Å, and hollows of different stacking aren't told apart.", "search": "The learned potential PET-MAD began 18 scans and 40 guesses with the bonds half made, and refined the lowest, which it also tried at 24 other places. Another learned potential climbed from 32 copies of the lowest tops. DFT tried 3 of the lowest paths, and a lower one may exist. Moves between sites and conformers are taken to be faster than the step. One calculator jumped between all these structures, which is the likely cause of any warning on its trajectory's energy.", "known_errors": ["Against 15 barriers of small molecules on Ru, Rh, Ir and NiAl, derived from measurements (three are those of functionals that match molecular beams, one of them RPBE), the mean absolute error was 0.41 eV (46% of the mean size) in rev-vdW-DF2, 0.50 (55%) in r²SCAN+rVV10, 0.35 (39%) in optB88-vdW and 0.16 (18%) in RPBE. On average rev-vdW-DF2 put the 7 from the gas 0.56 eV (77%) too low, the 5 splittings on the surface 0.29 eV (31%) too low and the 3 recombinations 0.28 eV (22%) too high. In rev-vdW-DF2, 29 differences between them of over 0.2 eV (0.87 on average) were 58% off, and 86% had the right sign. So rev-vdW-DF2 missed our pass mark (0.2 eV and 25%, with differences under 50% off and 85% right in sign). RPBE met it. Trends between faces are barely tested. No measured case had a halogen, a precursor or a large ligand, or was on Mo or a silicide.", "A random 162 steps were searched again on PET-MAD alone, about three times as hard and from another seed. In rev-vdW-DF2 its top was over 0.1 eV lower (about 14% of a typical barrier) in 24, and that much higher in 11. Only 10 of the lower ones were converged saddles that lead to the products, and those were at most 0.5 eV lower.", "As a test of the program alone, VASP made r²SCAN+rVV10 single points on the same structures for 1099 steps of smaller fragments without spin. Its barriers differed from our DFT code's by a mean 0.004 eV (0.6% of their mean size), and by at most 0.03."], "outcome": "The top is a saddle that was converged on DFT's forces, with a negative curvature along its mode. DFT relaxations from its two sides gave the structures before and after it. Those could stop at 0.05 eV/Å, so either may be a shelf and no true minimum.", "top_above_the_reactants_eV": {"rev-vdW-DF2": 0.81, "r²SCAN+rVV10": 0.73, "optB88-vdW": 0.91, "RPBE": 0.89, "range": "0.18 eV, 22% of their mean size (0.18 eV without RPBE)"}, "reaction_energy_eV": {"rev-vdW-DF2": -0.17, "r²SCAN+rVV10": -0.36, "optB88-vdW": -0.08, "RPBE": -0.03, "range": "0.33 eV, 206% of their mean size (0.28 eV without RPBE)", "signs": "too near zero to tell"}, "rates": {"about": "By transition-state theory, at kT/h over the highest in free energy of the top and the two sides, with no tunnelling, diffusion or count of equivalent paths. Where two fragments meet, a constant is per site, and is to be multiplied by both coverages. The adsorbate's atoms vibrate harmonically on a rigid slab, with imaginary modes and those under 50 cm⁻¹ raised to that, which understates the entropy of what is loosely bound.", "°C": [200, 300, 400], "forward": {"rev-vdW-DF2_zero_point_change_to_the_top_eV": -0.16, "rev-vdW-DF2_prefactor_over_the_top_at_300_°C_per_s": "9.2e+12", "log10_rate_constant_per_s": {"rev-vdW-DF2": [5.9, 7.2, 8.1], "r²SCAN+rVV10": [6.7, 7.9, 8.7], "optB88-vdW": [4.9, 6.4, 7.4], "RPBE": [5.1, 6.6, 7.6], "range": [1.8, 1.5, 1.3], "range_without_RPBE": [1.8, 1.5, 1.3]}}, "backward": {"rev-vdW-DF2_zero_point_change_to_the_top_eV": -0.01, "rev-vdW-DF2_prefactor_over_the_top_at_300_°C_per_s": "4.2e+12", "log10_rate_constant_per_s": {"rev-vdW-DF2": [2.3, 4.1, 5.4], "r²SCAN+rVV10": [1.1, 3.1, 4.5], "optB88-vdW": [2.2, 4.1, 5.3], "RPBE": [3.0, 4.7, 5.9], "range": [1.9, 1.6, 1.4], "range_without_RPBE": [1.2, 1.0, 0.9]}}}, "in_rev-vdW-DF2": {"apart": {"hfac*": "O to 1 Ir (×2); C to 1 Ir (×2); C to 2 Ir", "H*": "H to 2 Ir", "CF3C(O)CC(CF3)O*": "O to 2 Ir (×2); C to 1 Ir (×2); C to 2 Ir"}, "along_the_path": {"before": {"eV_against_the_top_on_the_structures_mesh": -0.41, "parting_C3–H4_Å": 1.1, "bonded": "O to 1 Ir; C to 1 Ir (×3); O to 2 Ir"}, "top": {"eV_against_the_top_on_the_structures_mesh": 0.0, "parting_C3–H4_Å": 1.36, "bonded": "O to 1 Ir; C to 1 Ir (×2); C to 2 Ir; H to 1 Ir; O to 2 Ir"}, "after": {"eV_against_the_top_on_the_structures_mesh": -0.76, "parting_C3–H4_Å": 2.52, "bonded": "O to 1 Ir; C to 1 Ir (×2); C to 2 Ir; H to 2 Ir; O to 2 Ir"}}, "at_the_top": {"bonds_to_the_slab_Å": {"O1–Ir(s)": [2.03], "C2–Ir(s)": [2.14], "C3–Ir(s)": [2.09, 2.11], "H4–Ir(s)": [1.78], "C5–Ir(s)": [2.32], "O6–Ir(s)": [2.13, 2.21]}, "own_bonds_Å": {"O1–C2": 1.34, "C2–C3": 1.48, "C3–H4": 1.36, "C3–C5": 1.45, "C5–O6": 1.36, "C5–C7": 1.54, "C7–F8": 1.35, "C7–F9": 1.35, "C7–F10": 1.35, "C2–C11": 1.53, "C11–F12": 1.35, "C11–F13": 1.35, "C11–F14": 1.35}, "bader_charge_e": -1.11, "bader_charges_e": {"O1": -0.96, "C2": 0.62, "C3": -0.26, "C5": 0.54, "O6": -0.96, "C7": 1.8, "F8": -0.61, "F9": -0.63, "F10": -0.63, "C11": 1.79, "F12": -0.63, "F13": -0.61, "F14": -0.63}, "work_function_eV": {"clean": 5.81, "with_it": 5.97}, "d_band_centre_of_the_bonded_atoms_when_clean_eV": -2.03, "largest_move_of_a_slab_atom_Å": 0.2, "wavenumbers_cm-1": "634i 40 53 57 67 71 82 148 165 173 202 214 269 294 351 367 417 452 465 496 504 531 570 591 603 655 685 705 740 782 840 1009 1057 1089 1095 1115 1122 1151 1184 1217 1302 1606", "structure_Å": "O1 0.00 0.00 2.01; C2 0.00 -1.34 2.06; C3 -1.16 -2.14 1.61; H4 -2.10 -1.16 1.50; C5 -1.82 -3.39 1.94; O6 -1.30 -4.61 1.63; C7 -2.69 -3.46 3.20; F8 -1.92 -3.80 4.26; F9 -3.68 -4.37 3.10; F10 -3.25 -2.25 3.48; C11 0.80 -1.87 3.26; F12 0.84 -3.22 3.28; F13 0.23 -1.45 4.41; F14 2.07 -1.41 3.24; Ir(s) 0.16 0.60 0.07; Ir(s) 0.31 -2.18 0.12; Ir(s) -2.69 -2.17 0.16; Ir(s) 0.22 -4.90 0.06; Ir(s) -2.67 -4.96 0.05"}}, "notes": ["Whatever has over nine atoms other than H is in a wider cell than the rest. Each energy is taken against its own cell's clean slab."], "run_times": ["a search for a fragment's poses with the learned potential PET-MAD (139 atoms): 1,289 s on 16 vCPUs (AMD EPYC).", "a search for a step's saddles with the learned potential PET-MAD (139 atoms): 1,706 s on 16 vCPUs (Intel Xeon).", "rev-vdW-DF2 search for a saddle and its ends in our DFT code, with the learned potential PET-MAD choosing the steps (139 atoms): 1,604 s on 16 vCPUs (AMD EPYC).", "rev-vdW-DF2 relaxation of a slab in our DFT code (125 atoms): 186 s on 16 vCPUs (Intel Xeon).", "a run of our DFT code that needed more memory, 2 runs (125 to 139 atoms): 450 to 464 s each on 16 vCPUs (Intel Xeon).", "rev-vdW-DF2 single point on a slab in our DFT code, with a search for lower electronic states, 2 runs (125 to 139 atoms): 779 to 863 s each on 32 vCPUs (AMD EPYC, Intel Xeon).", "r²SCAN+rVV10 single point on a slab in our DFT code, with a search for lower electronic states, 2 runs (125 to 139 atoms): 405 to 471 s each on 16 vCPUs (AMD EPYC).", "optB88-vdW single point on a slab in our DFT code, with a search for lower electronic states, 2 runs (125 to 139 atoms): 155 to 417 s each on 16 vCPUs (AMD EPYC, Intel Xeon).", "RPBE single point on a slab in our DFT code, with a search for lower electronic states, 2 runs (125 to 139 atoms): 231 to 340 s each on 16 vCPUs (Intel Xeon).", "rev-vdW-DF2 single point on a slab in our DFT code, with a search for lower electronic states (125 atoms): 291 s on 16 vCPUs (Intel Xeon).", "searches for saddles and their ends with a learned potential, and not DFT (139 atoms): 17 s on one shared H100.", "rev-vdW-DF2 force constants of an adsorbate by finite differences in our DFT code, 3 runs (139 atoms): 1,196 to 2,079 s each on 16 vCPUs (AMD EPYC, Intel Xeon)."]}